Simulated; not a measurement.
{"formula": "MgAl2Se4", "space_group": "R-3m", "property": "point defect", "of": {"defect": "Mg on Al's site"}, "method": {"name": "HSE06 supercell at one k-point, with the atoms held where r²SCAN+rVV10 left them after a search in PBEsol, and corrected for its size", "program": "VASP 6.6.1, with our DFT code for the band gap and the permittivities, and pydefect 0.10.1 for the correction", "known_error": "This sort of defect wasn't checked systematically, but donors' levels deeper than 0.1 eV were 0.3 eV from measured ones on average, and anion vacancies' 0.5 eV; it binds localised holes less deeply than our study in r²SCAN, by up to 2 eV in the widest gaps."}, "notes": ["Charges from +1 to −1 were calculated, in a supercell of 49 atoms whose images lie 10.3 Å apart. There, at one mean-value k-point, away from Γ, VASP relaxed nine defect structures with PBEsol, and then, with r²SCAN+rVV10, the best at each charge that the defect held. A relaxation stops, often at its first step in the second functional, once it is predicted to gain under 4 meV more in the first or 8 meV in the second, and that gain is counted. One that runs out of steps may have up to 50 meV left. The size correction (after Kumagai and Oba) uses a static permittivity of 6.4 to 9.0 by axis.", "Only the nearest neighbours are listed, so longer bonds may be left out.", "The remaining notes are on the crystal's structure and ground state.", "The gap in r²SCAN+rVV10 is typically 20 to 30% too narrow, by our tests."], "caution": "The crystal's structure or ground state is in some doubt; see the notes after the results.", "values": {"host_band_gap_eV": 2.08, "stable_charges": [0, -1], "further_charges_may_be_stable": true, "transition_levels": [{"charges": "0/-1", "above_valence_band_eV": 0.31, "below_conduction_band_eV": 1.77}]}, "structure": {"cell": {"a": 3.875, "c": 38.693}, "sites": [["Mg", "3a", 0, 0, 0], ["Al", "6c", 0, 0, 0.2372], ["Se", "6c", 0, 0, 0.1234], ["Se", "6c", 0, 0, 0.2962]], "relaxed_in": "r²SCAN+rVV10", "starting_structure": "a calculated one from the Materials Project"}, "ground_state": {"method": "r²SCAN+rVV10", "program": "our DFT code", "energy_above_hull_meV_per_atom": 23, "magnetic_order": "none"}, "notes_on_the_results": {"notes": ["VASP then ran HSE06 on three of the defect's structures and on the perfect cell, with the atoms held. Those are the states that were stable in r²SCAN or might become so, and the hybrid hasn't tested any other charge. The valence-band top is the perfect cell's highest level, moved by r²SCAN's step from its k-point to the true top, and the gap of 2.1 eV is HSE06's by our DFT code.", "As the Fermi level rises through the gap, the defect's charge goes from 0 to −1. (0/−1) lies 0.31 eV above the valence-band top and 1.77 eV below the conduction-band bottom. No positive state was found to be stable in the gap (but no starting structure put a second hole into the first one's distortion).", "Counting from the valence-band top, the study from r²SCAN+rVV10's energies, in the same gap, has (0/−1) at 0.59 eV. That study's energy at a charge of 0 isn't plain r²SCAN's, whose self-interaction tends to spread a carrier. The trapped hole's energy is taken from its orbital, as calculated in the same structure without that carrier.", "At a charge of −1, it has 4 Se at 2.43 to 2.61 Å, where Al had 4 Se at 2.29 to 2.47 Å. At a charge of 0, with one unpaired electron and 34% of the atoms' spin on one Se, it has 4 Se at 2.48 to 2.59 Å, where Al had 4 Se at 2.29 to 2.47 Å.", "With self-interaction taken out, the study in r²SCAN traps a hole 0.59 eV from the valence-band top, at a charge of 0. Methods can differ by half an eV or more on such a carrier, even on one structure.", "The remaining notes are on the crystal's structure and ground state.", "The crystal lies 23 meV per atom above another structure of this formula, one built by analogy with a form of ZnAl₂Se₄, in space group I-4."]}, "run_times": {"this_property": ["Our DFT code, r²SCAN single point, 2 runs (7 atoms): 10 s (256 k-points) and 11 s (64 k-points) on 4 vCPUs.", "Our DFT code, r²SCAN single point with band energies, 3 runs (7 atoms): from 6 s (128 k-points, bands at 4 k-points) to 9 s (64 k-points, bands at 59 k-points) on 4 vCPUs, summing to 23 s.", "Our DFT code, HSE06 single point with band energies (7 atoms, 64 k-points, bands at 2 k-points): 21 s on 16 vCPUs (AMD EPYC).", "Our DFT code, r²SCAN DFPT Γ-point phonons, permittivity and Born charges with their ground state (7 atoms, 98 k-points, 392-point k-mesh for the density and further k-points of its own for the field's response): 3.4 min on 4 vCPUs (Intel Xeon Platinum 8259CL).", "pydefect, finite-size charge corrections, 15 runs: 2 to 3 s each on 4 vCPUs (Intel Xeon), summing to 34 s.", "Its runs, timed or not, include those on the perfect crystal, and the semilocal search for the defect's structures."]}}